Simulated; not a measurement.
{"formula": "Fe2TiSi", "space_group": "Fm-3m", "property": "point defect", "of": {"defect": "interstitial H"}, "method": {"name": "DD-RSH-CAM supercell at one k-point, with the atoms held where r²SCAN left them after a search in PBEsol, and corrected for its size", "program": "VASP 6.6.1, with our DFT code for the band gap and the permittivities, and pydefect 0.10.1 for the correction", "known_error": "Hydrogen's levels were 0.13 eV from measured ones on average in eight semiconductors."}, "notes": ["Charges from +1 to −1 were calculated, in a supercell of 64 atoms whose images lie 9.8 Å apart. There, at one mean-value k-point, away from Γ, VASP relaxed eleven defect structures with PBEsol, and then, with r²SCAN, the best at each charge that the defect held. A relaxation stops, often at its first step in the second functional, once it is predicted to gain under 4 meV more in the first or 8 meV in the second, and that gain is counted. One that runs out of steps may have up to 50 meV left. The size correction (after Kumagai and Oba) uses a static permittivity of 49.", "Only its likeliest places were calculated, so a lower one may have been missed.", "The remaining notes are on the crystal's structure and ground state.", "In an intermetallic compound, boride, carbide or silicide of a transition metal, the gap in r²SCAN can be too wide as well as too narrow."], "caution": "Some of these results are doubtful; see the notes after them.", "structure": {"cell": {"a": 5.644}, "sites": [["Fe", "8c", 0.25, 0.25, 0.25], ["Ti", "4a", 0, 0, 0], ["Si", "4b", 0.5, 0.5, 0.5]], "relaxed_in": "r²SCAN", "starting_structure": "a calculated one from the Materials Cloud three-dimensional crystals database, as copied in the data set Massive Atomic Diversity"}, "values": {"stable_charges": null, "transition_levels": null}, "ground_state": {"method": "r²SCAN", "program": "our DFT code", "energy_above_hull_meV_per_atom": 0, "magnetic_order": "none"}, "notes_on_the_results": {"notes": ["VASP then ran DD-RSH-CAM on two of the defect's structures and on the perfect cell, with the atoms held. Those are the states that were stable in r²SCAN or might become so, and the hybrid hasn't tested any other charge. The valence-band top is the perfect cell's highest level, moved by r²SCAN's step from its k-point to the true top, and the gap of 1.8 eV is DD-RSH-CAM's by our DFT code. DD-RSH-CAM's share of exact exchange falls from 100% at short range to 4% at long range, which is the inverse of the crystal's electronic permittivity, and is half way between at 0.3 Å. Where a band edge is made of d levels whose shell isn't full, DD-RSH-CAM's gap can be far too wide: by 1 to 3 eV in the monoxides from MnO to NiO (Liu et al., 2020, J. Phys.: Condens. Matter 32, 015502). In our tests it is 0.7 eV too wide in TiO₂, whose shell is empty, and in LiCoO₂, whose cobalt has no moment, it is 6.5 eV where HSE06 gives 4.2.", "Its levels in DD-RSH-CAM aren't settled, since not every run finished soundly.", "Counting from the valence-band top, the study from r²SCAN's energies, in HSE06's gap of 1.9 eV, has (+1/0) shallow, under 0.01 eV from the conduction-band bottom by a hydrogen-like model.", "These further numbers aren't settled. DD-RSH-CAM has only a state at a charge of +1, and so no level."]}, "run_times": {"this_property": ["Our DFT code, r²SCAN DFPT permittivity and Born charges with their ground state (4 atoms, 8×8×8 k-mesh, further k-points of its own for the field's response): 12 s on 4 vCPUs (AMD EPYC).", "Our DFT code, RPA@r²SCAN dielectric matrix at one q-point with its ground state (4 atoms, 2×2×2 k-mesh, 404 empty bands, 150 eV screening cutoff): 3 s on 4 vCPUs (AMD EPYC).", "Our DFT code, DD-RSH-CAM single point (4 atoms, 7×7×7 k-mesh): 16 s on 16 vCPUs (AMD EPYC).", "Our DFT code, DD-RSH-CAM's screened stand-in single point with band energies (4 atoms, 7×7×7 k-mesh, bands at 1 k-point): 25 s on 16 vCPUs (AMD EPYC).", "Our DFT code, r²SCAN single point (4 atoms, 6×6×6 k-mesh): 4 s on 4 vCPUs (AMD EPYC).", "Our DFT code, HSE06 single point with band energies (4 atoms, 7×7×7 k-mesh, bands at 1 k-point): 14 s on 16 vCPUs (AMD EPYC).", "Our DFT code, r²SCAN single point with band energies (4 atoms, 432 k-points, bands at 4 k-points): 4 s on 4 vCPUs (AMD EPYC).", "Our DFT code, r²SCAN DFPT Γ-point phonons, permittivity and Born charges with their ground state (4 atoms, 8×8×8 k-mesh, further k-points of its own for the field's response): 17 s on 4 vCPUs (AMD EPYC).", "pydefect, finite-size charge corrections, 12 runs: 2 to 3 s each on 4 vCPUs (AMD EPYC), summing to 25 s.", "Its runs, timed or not, include those on the perfect crystal, and the semilocal search for the defect's structures."]}}